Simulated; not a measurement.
{"material": "amorphous SiO₂/largely crystalline HfO₂ with an oxide layer of 75% Dy and 25% Zr", "family": "dipole layers between amorphous silica and largely crystalline hafnia", "design": {"dopant": "Dy", "codopant": "Zr", "share": 25}, "added_cations_1e14_per_cm2": {"Dy": 5.44, "Zr": 1.81}, "method": "Learned potentials made this structure. NEP89 quenched the two films, and PET-MAD relaxed them, and then, with every mass set to 25 u, melted the middle of the stack at 5000 K, held it at 3200 K for 4.5 ps, cooled it to 1400 K in 9 ps and then to 100 K, and relaxed it. r²SCAN in our DFT code at 500 eV (PAW, Γ point, dipole correction) then relaxed it for up to 12 steps, towards 0.12 eV/Å. Atoms tagged 0 stayed where the potentials put them, and those tagged 2 moved as one body. The undoped stacks' and crystalline oxides' values were calculated beforehand in our DFT code, with the same PAW files. A threshold shift is the vacuum step of a blank, which is the same stack with a layer of HfO₂, less this stack's. The learned potential is poor for open 4f shells, so it melted Y in place of Dy, and only the DFT relaxation tells the two apart. There Dy is trivalent, with its 4f electrons held in the core, so their levels are left out of the gap.", "check_against_measurements": "This method missed its check: for six elements, differences between mean shifts were 0.32 V off, where 0.25 was allowed and predicting no change gives 0.44. That supports a large change's direction, and not its size. The other quantities are unchecked. Measured with Dy alone, in other stacks: about −0.25 V from a 1 nm cap, of which an unknown share reached the interface (Van Elshocht et al., Journal of Vacuum Science and Technology B 27, 209, 2009). No measured shift was compared for Zr.", "limits": "There is no silicon channel, gate metal or fixed charge, and the layer was put at the interface by hand. The potentials have no explicit long-range electrostatics. PET-MAD's energies favour large dipoles more than r²SCAN's do, so it probably exaggerates differences between layers. The slab's free faces can set its gap. The melt's height is fixed by an assumed volume for each oxide, which the added thickness mostly repeats.", "note": "This is one small glass. Its step scatters from glass to glass by 0.6 to 1.2 V, depending on the layer, so only the mean of many is a prediction. A state's shares are as our DFT code divides it among the atoms, and another division would give other shares.", "caution": "Some of these results are doubtful; see the notes after them.", "zero_of_the_shifts": "The blank only adds HfO₂ to HfO₂, which should shift nothing, yet its vacuum step lies 0.26 ± 0.05 V from that of the stack with no layer, for an unknown cause. So the zero of these shifts is unsure by about that much, and those from the blank were mostly more negative than the measured ones.", "threshold_shift_of_all_cells_V": {"mean": -0.361, "standard_error": 0.074, "cells": 127, "mean_from_the_stack_with_no_layer": -0.1}, "r2SCAN": {"vacuum_step_hafnia_less_silica_eV": -0.148, "slab_gap_eV": 4.091, "highest_filled_state_shares": {"Si": 0.0, "O": 0.95, "Hf": 0.05, "Dy": 0.0, "Zr": 0.0}, "lowest_empty_state_shares": {"Si": 0.18, "O": 0.68, "Hf": 0.02, "Dy": 0.1, "Zr": 0.03}, "threshold_shift_V": -1.631, "largest_force_left_eV_per_angstrom": 0.826, "dopants": {"Dy": {"effective_coordination_number": 4.49, "oxygen_bond_angstrom": 2.214, "share_of_its_oxygens_on_Si": 0.3, "share_of_its_oxygens_on_Hf": 0.55}, "Zr": {"effective_coordination_number": 4.15, "oxygen_bond_angstrom": 2.002, "share_of_its_oxygens_on_Si": 0.25, "share_of_its_oxygens_on_Hf": 0.38}}, "Si_O_Si_bridges": 46, "oxygens_on_one_Si": 5, "O_O_bonds": 0}, "structure_from_the_learned_potentials": {"cell_angstrom": [10.5, 10.5, 29.0], "elements": "Si O O Si O O O O O O O O O O Si O O O O Si O Si O Si O O O Si O O Si O Si Si O O O O O Si O O Si Si Si Si Si O O O O O O Si Si O O O Si Si Si Si O O O O O O Si Si O O O O O Hf O O Hf Hf O O O Hf Hf O Hf O Hf O O Hf O O O O O O O O O O Hf Hf O Hf O Hf Hf Hf O O Hf O O O O O O O O Hf O O O O O O Hf O O Hf O Hf Hf O Hf O Hf Hf Hf O O O O O Dy O Dy Zr Dy Dy O O Dy O Dy Zr O O O O O O O", "tags": "011000001100101101111111010100100110011011101011111001101100001100000110122221121212221222111222221221211121111121112211121121211222111122212122111111111111111111111", "positions_angstrom": [[5.218, 5.362, 7.938], [0.988, 6.26, 11.999], [8.993, 3.448, 9.197], [4.324, 3.213, 6.05], [1.137, 1.319, 5.865], [6.629, 0.207, 6.068], [0.399, 10.289, 8.02], [4.559, 6.758, 7.379], [3.105, 3.008, 10.014], [2.154, 1.392, 11.986], [2.836, 3.386, 5.408], [2.194, 7.564, 6.595], [0.957, 8.654, 9.982], [7.838, 1.337, 8.185], [1.662, 3.321, 9.275], [9.373, 5.725, 10.385], [4.456, 1.588, 6.178], [8.961, 9.051, 9.709], [5.654, 7.052, 11.77], [8.73, 1.295, 12.442], [5.232, 5.519, 9.562], [4.373, 9.848, 9.322], [3.421, 0.316, 10.232], [6.207, 2.938, 11.632], [0.028, 6.51, 5.447], [2.032, 2.128, 17.889], [10.154, 7.907, 7.6], [9.838, 6.148, 11.927], [5.563, 3.87, 5.173], [4.366, 4.037, 7.472], [0.943, 2.548, 11.959], [4.326, 9.26, 6.227], [7.028, 4.199, 5.875], [9.79, 4.85, 9.064], [9.416, 7.72, 12.067], [3.38, 8.829, 8.591], [7.637, 2.713, 6.084], [5.394, 9.083, 10.25], [5.812, 4.474, 11.929], [1.472, 2.885, 6.144], [3.465, 5.577, 11.623], [7.293, 9.164, 11.91], [5.732, 8.691, 11.786], [0.607, 7.782, 6.277], [2.2, 5.394, 12.621], [0.201, 0.11, 6.398], [8.794, 9.036, 11.337], [7.435, 2.521, 12.609], [10.104, 2.22, 12.769], [3.371, 6.907, 16.878], [4.815, 2.039, 11.813], [1.792, 2.91, 7.736], [9.182, 0.542, 6.087], [5.034, 5.684, 11.179], [8.018, 2.204, 9.53], [9.522, 5.233, 7.496], [6.584, 2.781, 10.055], [0.674, 2.56, 10.359], [10.381, 8.952, 8.833], [7.81, 1.194, 6.583], [5.103, 0.162, 6.62], [3.623, 8.076, 7.166], [0.938, 4.765, 9.227], [8.538, 1.302, 10.765], [5.194, 0.178, 8.227], [0.514, 9.245, 5.563], [6.644, 5.122, 7.17], [0.252, 3.848, 5.671], [9.777, 5.136, 5.909], [3.469, 1.751, 10.99], [1.682, 3.81, 12.656], [8.309, 4.967, 5.188], [3.65, 7.115, 19.571], [5.482, 8.45, 22.002], [5.484, 5.731, 21.817], [1.986, 6.986, 23.399], [1.985, 5.732, 21.817], [5.458, 2.182, 18.195], [8.94, 5.934, 19.635], [5.48, 1.73, 23.391], [0.36, 1.859, 19.831], [3.731, 0.437, 23.755], [3.647, 1.845, 19.899], [7.232, 9.568, 22.288], [0.233, 4.323, 22.305], [1.98, 3.205, 22.009], [3.884, 8.6, 18.035], [7.229, 2.877, 23.825], [8.979, 1.73, 23.393], [8.982, 3.208, 22.012], [9.037, 2.121, 18.186], [3.723, 3.313, 18.394], [8.929, 4.626, 18.141], [7.231, 8.132, 23.821], [1.976, 0.482, 21.804], [8.986, 5.736, 21.824], [8.979, 0.483, 21.804], [1.984, 8.452, 22.001], [0.221, 8.034, 16.292], [0.23, 2.877, 23.827], [5.481, 0.479, 21.803], [7.264, 4.599, 20.142], [3.732, 4.32, 22.298], [2.016, 0.632, 19.606], [0.173, 4.592, 20.133], [5.526, 6.06, 19.717], [3.734, 8.134, 23.82], [2.027, 5.874, 19.736], [7.281, 3.213, 18.394], [0.216, 3.342, 18.306], [3.762, 9.824, 20.071], [7.441, 9.173, 16.253], [5.483, 6.984, 23.4], [5.691, 7.353, 17.95], [3.771, 4.585, 20.127], [1.951, 9.516, 18.202], [7.229, 0.436, 23.76], [3.736, 5.689, 23.772], [0.052, 3.624, 16.119], [0.377, 7.071, 19.469], [5.514, 9.916, 18.144], [3.733, 9.568, 22.284], [7.239, 7.165, 19.953], [2.173, 9.069, 13.626], [7.233, 5.689, 23.778], [7.211, 9.857, 20.157], [8.983, 8.455, 22.01], [0.226, 9.827, 20.136], [9.061, 0.796, 19.735], [5.483, 3.204, 22.006], [0.24, 5.69, 23.781], [1.979, 1.73, 23.392], [8.781, 7.364, 17.976], [5.426, 0.756, 19.7], [7.214, 8.705, 18.472], [3.576, 9.267, 16.034], [0.234, 9.57, 22.286], [0.228, 0.435, 23.761], [8.985, 6.987, 23.406], [0.089, 8.662, 18.29], [7.232, 4.322, 22.303], [7.25, 1.857, 19.92], [3.73, 2.878, 23.821], [0.237, 8.133, 23.82], [5.621, 4.719, 18.211], [9.317, 5.31, 13.19], [8.617, 7.46, 15.784], [3.916, 3.911, 16.402], [5.174, 5.705, 16.369], [7.228, 0.671, 15.587], [8.668, 3.973, 14.951], [2.121, 3.363, 15.399], [5.494, 0.751, 14.913], [2.49, 5.666, 14.186], [2.116, 7.662, 15.305], [8.36, 0.726, 13.961], [1.375, 9.643, 11.782], [3.736, 10.412, 14.437], [4.776, 9.402, 12.828], [7.375, 5.692, 15.561], [8.994, 9.921, 18.239], [2.603, 1.47, 14.656], [9.695, 10.226, 12.07], [7.43, 2.622, 16.226], [1.933, 4.646, 18.204]]}, "structure_after_r2SCAN": {"cell_angstrom": [10.5, 10.5, 29.0], "elements": "Si O O Si O O O O O O O O O O Si O O O O Si O Si O Si O O O Si O O Si O Si Si O O O O O Si O O Si Si Si Si Si O O O O O O Si Si O O O Si Si Si Si O O O O O O Si Si O O O O O Hf O O Hf Hf O O O Hf Hf O Hf O Hf O O Hf O O O O O O O O O O Hf Hf O Hf O Hf Hf Hf O O Hf O O O O O O O O Hf O O O O O O Hf O O Hf O Hf Hf O Hf O Hf Hf Hf O O O O O Dy O Dy Zr Dy Dy O O Dy O Dy Zr O O O O O O O", "tags": "011000001100101101111111010100100110011011101011111001101100001100000110122221121212221222111222221221211121111121112211121121211222111122212122111111111111111111111", "positions_angstrom": [[5.218, 5.362, 7.938], [1.01, 6.012, 12.045], [8.966, 3.479, 9.213], [4.324, 3.213, 6.05], [1.137, 1.319, 5.865], [6.629, 0.207, 6.068], [0.399, 10.289, 8.02], [4.559, 6.758, 7.379], [3.126, 2.905, 9.946], [2.138, 1.339, 11.785], [2.836, 3.386, 5.408], [2.194, 7.564, 6.595], [0.951, 8.678, 9.978], [7.838, 1.337, 8.185], [1.686, 3.319, 9.256], [9.407, 5.754, 10.369], [4.456, 1.588, 6.178], [8.942, 9.033, 9.646], [5.711, 6.908, 11.732], [8.766, 1.228, 12.332], [5.358, 5.466, 9.525], [4.487, 9.742, 9.305], [3.657, 0.186, 10.326], [6.216, 2.906, 11.624], [0.028, 6.51, 5.447], [1.737, 1.486, 17.017], [10.154, 7.907, 7.6], [9.897, 6.171, 11.898], [5.563, 3.87, 5.173], [4.366, 4.037, 7.472], [0.946, 2.477, 11.813], [4.326, 9.26, 6.227], [7.028, 4.199, 5.875], [9.808, 4.857, 9.061], [9.718, 7.796, 11.981], [3.38, 8.829, 8.591], [7.637, 2.713, 6.084], [5.637, 8.828, 9.96], [5.788, 4.42, 11.954], [1.472, 2.885, 6.144], [3.46, 5.44, 11.333], [7.404, 8.938, 11.851], [5.866, 8.514, 11.536], [0.607, 7.782, 6.277], [2.345, 5.217, 12.484], [0.201, 0.11, 6.398], [8.906, 9.013, 11.27], [7.536, 2.603, 12.542], [10.125, 2.175, 12.664], [2.361, 6.4, 16.952], [4.835, 2.025, 11.82], [1.792, 2.91, 7.736], [9.182, 0.542, 6.087], [5.054, 5.582, 11.107], [7.995, 2.224, 9.508], [9.522, 5.233, 7.496], [6.559, 2.785, 10.035], [0.632, 2.544, 10.24], [10.381, 8.952, 8.833], [7.81, 1.194, 6.583], [5.103, 0.162, 6.62], [3.623, 8.076, 7.166], [0.96, 4.769, 9.221], [8.482, 1.251, 10.696], [5.194, 0.178, 8.227], [0.514, 9.245, 5.563], [6.644, 5.122, 7.17], [0.252, 3.848, 5.671], [9.777, 5.136, 5.909], [3.532, 1.677, 10.946], [1.775, 3.649, 12.544], [8.309, 4.967, 5.188], [3.458, 6.731, 19.194], [5.136, 8.028, 21.178], [5.137, 5.309, 20.994], [1.64, 6.564, 22.576], [1.638, 5.31, 20.994], [5.15, 1.655, 17.399], [8.621, 5.514, 18.794], [5.134, 1.308, 22.567], [-0.007, 1.409, 19.0], [3.384, 0.015, 22.932], [3.292, 1.399, 19.089], [6.885, 9.146, 21.464], [-0.114, 3.901, 21.481], [1.634, 2.783, 21.185], [3.473, 8.081, 17.639], [6.883, 2.455, 23.001], [8.633, 1.308, 22.57], [8.636, 2.786, 21.189], [8.609, 1.622, 17.366], [3.459, 2.877, 17.658], [8.568, 4.185, 17.248], [6.885, 7.71, 22.998], [1.63, 0.06, 20.98], [8.64, 5.314, 21.0], [8.633, 0.061, 20.981], [1.638, 8.03, 21.177], [-0.251, 7.75, 15.471], [-0.116, 2.455, 23.003], [5.134, 0.057, 20.98], [6.927, 4.175, 19.31], [3.386, 3.898, 21.474], [1.64, 0.199, 18.78], [-0.266, 4.17, 19.29], [5.187, 5.579, 18.93], [3.388, 7.712, 22.996], [1.745, 5.501, 18.795], [6.881, 2.809, 17.664], [-0.206, 2.908, 17.58], [3.342, 9.414, 19.298], [7.006, 8.66, 15.468], [5.137, 6.562, 22.576], [5.19, 6.808, 17.21], [3.452, 4.18, 19.297], [1.586, 9.09, 17.341], [6.883, 0.014, 22.937], [3.389, 5.267, 22.949], [-0.228, 3.062, 15.474], [-0.019, 6.63, 18.65], [5.123, 9.403, 17.438], [3.387, 9.146, 21.46], [6.903, 6.717, 19.126], [2.328, 8.324, 13.195], [6.887, 5.267, 22.954], [6.902, 9.4, 19.314], [8.637, 8.033, 21.186], [-0.169, 9.391, 19.267], [8.658, 0.314, 18.916], [5.136, 2.782, 21.182], [-0.106, 5.268, 22.957], [1.633, 1.308, 22.568], [8.421, 6.901, 17.124], [5.102, 0.302, 18.916], [6.812, 8.168, 17.637], [3.613, 8.177, 15.525], [-0.112, 9.148, 21.462], [-0.119, 0.013, 22.937], [8.639, 6.565, 22.582], [-0.322, 8.228, 17.464], [6.886, 3.9, 21.479], [6.886, 1.419, 19.173], [3.384, 2.456, 22.998], [-0.109, 7.711, 22.996], [5.181, 4.207, 17.404], [9.135, 5.571, 13.185], [8.221, 7.03, 14.856], [3.503, 3.356, 15.623], [4.717, 5.244, 15.512], [7.073, 0.319, 15.315], [8.315, 3.672, 14.58], [1.768, 2.198, 15.043], [5.338, 0.338, 14.611], [2.924, 5.548, 13.926], [1.748, 7.166, 14.942], [8.26, 0.599, 13.756], [1.432, 9.569, 11.843], [3.823, 9.61, 14.178], [4.805, 9.297, 12.398], [6.834, 5.325, 14.935], [8.553, 9.511, 17.327], [2.3, 0.34, 14.112], [9.739, 10.247, 11.971], [6.984, 2.389, 15.608], [1.597, 3.946, 17.54]]}, "notes_on_the_results": {"known_limit": "Where our DFT code holds a lanthanide's 4f shell in the core, it uses pslibrary's PAW files with an added f projector. That projector was set by agreement with VASP, so a repeat in VASP isn't wholly independent. "}, "run_times": ["melt and quench of 2 cells with the learned potential PET-MAD, 64 runs (165 atoms): 3,005 to 5,240 s each on 4 vCPUs (AMD EPYC).", "r²SCAN relaxation in our DFT code, 128 runs (165 atoms): 149 to 958 s each on 16 vCPUs (AMD EPYC, Intel Xeon).", "HSE06 single point in our DFT code, 4 runs (165 atoms): 611 to 1,019 s each on 16 vCPUs (AMD EPYC, Intel Xeon)."]}